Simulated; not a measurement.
{"formula": "LaBiIn2Se4", "space_group": "P2/m", "property": "refractive index and optical absorption", "method": {"name": "r²SCAN+rVV10 by independent particles, moved to HSE06's gap, without excitons, local fields, phonons or spin–orbit coupling", "program": "dft", "known_error": "In our test on PbTe, whose gap spin–orbit coupling nearly closes, this method falsely made it a solar cell of 28% efficiency."}, "notes": ["If p, d or f levels of Bi form a band edge, spin–orbit coupling mixes them, which can shrink the spread between polarisations. r²SCAN+rVV10 misplaces the f levels of La, so the transitions from or to them are unreliable.", "The remaining notes are on the crystal's structure and ground state.", "Without spin–orbit coupling, the gap in r²SCAN+rVV10 of a compound of Pb, Bi or Po can be far wider than the real one, as it is in PbTe and Bi₂Te₃."], "caution": "Some of these results are doubtful; see the notes after them.", "values": {"refractive_index_at_long_wavelengths": 3.77, "electronic_permittivity": 14.2, "refractive_index_at_589_nm": 4.71, "refractive_index_at_589_nm_by_polarisation": {"along c": 4.63, "perpendicular to the bc plane": 4.69, "along b": 4.82}, "birefringence_at_long_wavelengths": 0.257, "birefringence_at_589_nm": 0.19, "abbe_number": null, "onset_of_direct_absorption_at_1_per_μm_eV": 1.02, "onset_above_band_gap_eV": 0.76, "onset_of_direct_absorption_at_10_per_μm_eV": 1.62, "direct_absorption_at_589_nm_per_μm": 35, "efficiency_of_an_ideal_solar_cell_0.5_μm_thick_by_direct_absorption_percent": 2.3}, "structure": {"cell": {"a": 7.438, "b": 4.297, "c": 7.887, "beta": 108.42}, "sites": [["La", "1a", 0, 0, 0], ["Bi", "1e", 0.5, 0.5, 0], ["In", "1f", 0, 0.5, 0.5], ["In", "1g", 0.5, 0, 0.5], ["Se", "2m", 0.2605, 0, 0.7754], ["Se", "2n", 0.2429, 0.5, 0.2232]], "relaxed_in": "r²SCAN+rVV10", "starting_structure": "a calculated one from the Alexandria database"}, "ground_state": {"method": "r²SCAN+rVV10", "program": "dft", "energy_above_hull_meV_per_atom": 158, "magnetic_order": "none"}, "notes_on_the_results": {"notes": ["Spin–orbit coupling takes much of HSE06's gap, so this spectrum, which lacks it, may be far from the real one.", "Every transition is moved up by 0.18 eV, which makes the least direct gap 0.75 eV, as in HSE06. The band gap in HSE06 is 0.26 eV, and without phonons nothing is absorbed between the two.", "The transition across r²SCAN+rVV10's least direct gap, at Γ, is allowed: its Kane energy 2|p|²/m is 1.77 eV, as a mean over polarisations.", "Some polarisation reaches 1 per μm at 0.81 eV, and at 1.14 eV all of them do, a spread of 0.33 eV. The first polarisation lies at 50° from a and the last at 35° from a, 85° apart.", "Up to 8 eV, the mean ε₂, smoothed by 0.1 eV, has peaks of 19 at 2.4 eV and 16 at 3.4 eV.", "Light of 589 nm lies above the direct gap, so the index there is the real part of a complex one, which we haven't tested and which can change fast with the wavelength. The mean index doesn't rise from 656 nm to 486, where it is 4.85 and 3.52, so it has no Abbe number.", "Sunlight (AM1.5G) offers 69.0 mA/cm² above the band gap of 0.26 eV, of which a film 500 nm thick on a mirror, with no reflection at its front, absorbs 49.9 by direct transitions. With only the radiative loss of a perfect absorber with that gap, a film's efficiency would be 2.3%. With so indirect a gap a real film also absorbs with a phonon's help, as silicon does, and could be far more efficient.", "Spin–orbit coupling, which is left out, leaves little or no band gap, and may move the onsets too. A solar cell's efficiency could be far from this one.", "The onsets share the error of HSE06's gap. In our tests on 27 semiconductors to which it gave under 1 eV, HSE06 missed the measured gap by 0.2 eV on average.", "The remaining notes are on the crystal's structure and ground state.", "Spin–orbit coupling takes the ground state's density of states at the Fermi level from 0.00 to 0.02 per eV per atom."]}, "run_times": {"this_property": ["HSE06 single point with band energies, 2 runs (8 atoms, 72 k-points): 23 s (bands at 4 k-points) and 35 s (bands at 5 k-points) on 16 vCPUs (AMD EPYC).", "r²SCAN+rVV10 single point with independent-particle optics (8 atoms, 140 k-points, 70-point k-mesh for the optics, 113 bands, k·p interpolation between the k-points): 79 s on 4 vCPUs (AMD EPYC).", "r²SCAN+rVV10 single point with independent-particle optics (8 atoms, 140 k-points, 1 k-point for the optics, 26 empty bands): 41 s on 4 vCPUs (AMD EPYC).", "Together these used 23 vCPU-minutes."]}}